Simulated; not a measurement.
{"material": "amorphous As₂₆In₁₂Te₆₂", "family": "selector and phase-change alloys", "design": {"base": "Te", "second": "As", "second_percent": 26, "third": "In", "third_percent": 12, "fourth": null, "fourth_percent": 0}, "nominal_atomic_percent": {"As": 26.0, "In": 12.0, "Te": 62.0}, "method": "One cell of this glass, which learned potentials quenched from the melt and DFT then relaxed. One cell's values scatter about the glass's. The melts were cooled under a load, which was chosen to bring six trial glasses near their measured densities. So fast a quench leaves more disorder than a real glass has, and the composition may really crystallise or unmix. VASP then calculated the cells in r²SCAN+rVV10 at one k-point, without spin. A learned potential proposes how the ions follow a strain or a field, and directions in which it slides are pinned. That can leave one cell's modulus a fifth too high. The moduli are Voigt's averages, an upper bound. Neighbours are counted within 0.4 Å of the sum of their covalent radii but not across four-membered rings, and their means are over the atoms. The mean bond length averages each kind of bond's median. The formation energy is from the elements' crystals and molecules, with no correction. The electrons' responses are plain r²SCAN's. The spectrum is of independent electrons on a finer mesh, with the empty bands raised by HSE06's shift. Tauc's line is fitted where α is 100,000 to 400,000 per cm. The index is at 1550 nm, from that spectrum alone. The index leaves out the defects' absorption, below the Tauc gap or under 0.25 eV in r²SCAN. A nearly gapless cell's index can be a fifth from the others'.", "check_against_measurements": {"summary": "Against measurements on chalcogenide films and glasses, this method's mean error, and its root-mean-square error in a change, were: density 3% low and 4% (32 cases, and 1 with no value); Young's modulus 14% low and 20% (32 cases); index 7% high and 11% (18 cases); dielectric constant κ 4% high and 24% (8 cases, and 2 with no value); Tauc gap 22% low and 29% (27 cases). Over amorphous materials of all sorts, they were 1% high and 2% for 50 bond lengths, and 1% high and 13% for 53 coordination numbers. Between like materials the Tauc gap did no better than predicting no change. There were too few cases to judge dielectric constant κ. No formation energy or thermal conductivity was compared.", "properties": {"density": {"bar": "met", "least_change_taken_as_resolved": "10%"}, "Young's modulus": {"bar": "missed, with an error in a change of 20%, against a bar of 13% and 44% for predicting no change", "least_change_taken_as_resolved": "22%"}, "refractive index": {"bar": "missed, with an error in a change of 11%, against a bar of 3.5% and 22% for predicting no change", "least_change_taken_as_resolved": "13%"}, "mean bond length": {"bar": "missed, with an error in a change of 2.7% among films, against a bar of 2% and 22% for predicting no change", "least_change_taken_as_resolved": "4%"}, "mean coordination number": {"bar": "missed, with an error in a change of 13% (15% among films), against a bar of 10% and 69% for predicting no change", "least_change_taken_as_resolved": "17%"}}, "failed": {"Tauc gap, between like materials": "an error in a change of 29%, against a bar of 9% and 24% for predicting no change"}}, "atoms_in_the_cell": {"As": 26, "In": 12, "Te": 62}, "density_g_per_cm3": 5.462, "youngs_modulus_gpa": 18.696, "mean_coordination": 2.76, "mean_bond_length_angstrom": 2.743, "formation_energy_ev_per_atom": -0.006, "refractive_index": 4.192, "tauc_gap_ev": 0.767, "bulk_modulus_gpa": 16.68, "shear_modulus_gpa": 7.119, "hse06_gap_between_levels_at_gamma_ev": 0.508, "failures": ["It gave no response to a field. Its gap in r²SCAN is under 0.25 eV, which is too narrow for a finite field."], "structure_from_the_learned_potential": {"cubic_cell_side_angstrom": 14.872, "positions_angstrom": {"As": [[3.093, 11.252, 1.562], [3.46, 14.584, 13.451], [6.232, 13.898, 13.885], [3.468, 5.286, 2.492], [6.552, 1.479, 14.156], [8.35, 14.617, 2.814], [1.269, 5.008, 9.57], [4.12, 1.677, 14.707], [5.326, 6.097, 4.181], [4.037, 0.131, 11.078], [10.302, 0.892, 14.682], [11.797, 14.866, 3.183], [1.867, 6.424, 4.025], [8.342, 6.473, 9.414], [6.365, 14.081, 11.412], [10.311, 13.882, 1.415], [10.102, 3.852, 13.603], [2.033, 11.039, 8.088], [12.633, 11.203, 4.393], [4.504, 2.523, 10.943], [3.664, 7.181, 5.619], [11.221, 4.073, 4.4], [10.139, 14.467, 12.551], [13.628, 9.27, 8.561], [8.781, 5.853, 13.025], [10.901, 3.691, 11.291]], "In": [[3.944, 9.793, 12.696], [14.349, 10.494, 0.563], [12.152, 8.813, 12.88], [12.816, 4.682, 8.141], [6.962, 10.584, 9.663], [8.07, 9.169, 12.885], [9.434, 2.354, 7.407], [2.527, 14.525, 4.707], [6.215, 7.739, 1.003], [13.962, 11.832, 11.167], [11.597, 7.74, 3.575], [4.848, 5.087, 8.378]], "Te": [[9.571, 5.852, 3.444], [4.513, 11.585, 10.627], [3.426, 14.585, 7.393], [9.901, 7.797, 14.539], [7.061, 7.016, 7.139], [14.01, 13.733, 2.308], [12.829, 5.548, 10.946], [12.791, 11.791, 8.581], [13.923, 6.732, 2.24], [1.023, 10.449, 2.925], [3.979, 9.495, 4.455], [7.285, 12.672, 5.909], [8.619, 10.867, 2.395], [7.957, 9.634, 7.24], [7.369, 1.951, 1.764], [6.523, 7.949, 10.892], [1.1, 2.021, 1.874], [8.572, 12.743, 13.804], [13.857, 6.347, 6.116], [1.971, 11.377, 14.048], [0.953, 4.391, 5.399], [5.45, 4.003, 5.717], [2.788, 2.918, 8.952], [11.698, 10.224, 2.074], [14.333, 7.763, 14.471], [12.196, 2.999, 2.147], [3.942, 11.623, 6.325], [3.348, 3.646, 13.097], [10.136, 5.041, 7.54], [6.265, 0.42, 5.554], [0.505, 14.242, 11.082], [0.808, 13.44, 7.984], [3.287, 13.882, 2.057], [9.516, 10.949, 11.269], [6.79, 1.583, 8.016], [10.943, 13.118, 4.997], [1.276, 4.405, 0.64], [0.842, 0.044, 13.76], [3.186, 7.128, 12.802], [3.078, 2.46, 3.878], [8.198, 13.02, 8.452], [3.079, 6.955, 9.798], [6.471, 12.766, 2.48], [0.47, 4.352, 11.961], [12.892, 1.295, 14.249], [12.416, 1.546, 11.451], [7.479, 8.577, 3.392], [0.643, 9.428, 6.663], [12.033, 4.963, 0.218], [6.967, 4.335, 10.169], [12.453, 11.635, 13.55], [6.81, 5.292, 14.63], [0.214, 9.25, 10.882], [10.89, 8.628, 10.36], [3.377, 7.569, 1.075], [9.439, 2.16, 4.599], [14.74, 13.794, 5.098], [6.073, 10.236, 14.523], [11.455, 9.373, 5.898], [11.495, 0.727, 8.489], [13.654, 2.099, 7.443], [8.41, 1.085, 11.254]]}}, "structure_relaxed_by_dft": {"cubic_cell_side_angstrom": 15.061, "positions_angstrom": {"As": [[3.143, 11.56, 1.536], [3.38, 14.924, 13.675], [6.137, 13.978, 13.962], [3.461, 5.259, 2.655], [6.668, 1.368, 14.133], [8.437, 14.747, 2.784], [1.23, 4.985, 9.581], [4.264, 1.995, 14.586], [5.331, 6.136, 4.226], [3.829, 14.916, 11.248], [10.246, 0.882, 14.819], [11.986, 0.002, 3.047], [1.824, 6.51, 4.096], [8.338, 6.374, 9.582], [6.23, 13.958, 11.487], [10.4, 14.069, 1.384], [10.381, 3.935, 13.828], [1.834, 11.692, 8.245], [13.226, 11.691, 4.111], [4.494, 2.162, 10.697], [3.745, 7.288, 5.708], [11.64, 4.141, 4.313], [10.074, 14.519, 12.776], [13.336, 9.798, 8.238], [8.989, 5.926, 13.369], [10.945, 3.73, 11.432]], "In": [[3.844, 9.76, 13.093], [14.57, 10.488, 0.399], [11.98, 9.046, 13.061], [12.965, 4.949, 8.188], [6.711, 10.087, 10.074], [8.093, 9.125, 13.156], [9.716, 2.693, 7.237], [2.846, 13.902, 4.804], [6.45, 7.822, 1.222], [14.09, 11.898, 11.524], [12.088, 7.842, 4.699], [4.87, 5.192, 8.467]], "Te": [[10.178, 6.162, 3.582], [4.286, 11.209, 10.764], [4.022, 0.042, 7.126], [10.032, 7.92, 14.884], [6.939, 6.998, 7.44], [14.026, 13.524, 2.277], [12.956, 5.533, 11.103], [12.813, 12.228, 9.055], [14.653, 6.574, 2.047], [1.006, 10.628, 2.789], [3.907, 9.667, 4.707], [7.335, 12.852, 5.696], [9.052, 10.954, 2.409], [7.794, 9.96, 7.568], [7.198, 1.704, 1.65], [6.497, 7.554, 11.408], [0.994, 2.171, 2.045], [8.491, 12.799, 13.943], [14.219, 6.761, 6.362], [2.019, 11.666, 14.211], [0.939, 4.446, 5.433], [5.377, 3.957, 5.682], [2.777, 2.935, 8.78], [12.319, 9.678, 2.415], [14.596, 8.107, 13.746], [12.403, 3.042, 1.984], [4.033, 11.796, 6.601], [3.688, 3.665, 12.656], [10.294, 5.414, 7.579], [6.472, 0.456, 5.588], [0.233, 14.444, 11.345], [1.03, 14.274, 7.968], [3.541, 14.142, 2.094], [9.315, 10.957, 11.405], [7.107, 2.09, 8.119], [11.275, 13.273, 4.869], [1.071, 4.6, 0.781], [0.784, 0.331, 13.874], [3.202, 7.106, 13.743], [2.982, 2.755, 4.171], [8.42, 12.742, 8.264], [3.066, 6.786, 10.059], [6.788, 12.717, 2.392], [0.318, 4.272, 11.921], [12.827, 1.273, 14.324], [12.35, 1.502, 11.535], [7.802, 8.788, 3.508], [0.488, 10.134, 6.723], [12.478, 5.007, 0.042], [7.007, 4.126, 10.257], [12.487, 11.774, 13.89], [7.072, 5.332, 15.049], [0.452, 9.413, 11.444], [10.895, 8.712, 10.499], [3.554, 7.786, 1.398], [9.702, 2.382, 4.47], [0.124, 14.189, 5.322], [6.134, 10.288, 14.784], [11.48, 10.056, 6.37], [11.652, 0.989, 8.422], [13.852, 2.383, 7.519], [8.379, 0.524, 11.061]]}}, "run_times": ["melt and quench on a learned NEP in LAMMPS, and an anneal on PET-MAD-S 1.6, 6 runs (100 atoms): 973 to 1,178 s each on 4 vCPUs (AMD EPYC, Intel Xeon).", "r²SCAN+rVV10 relaxation in VASP, 6 runs (100 atoms): 904 to 1,643 s each on 16 vCPUs (AMD EPYC, Intel Xeon).", "r²SCAN response to a field in VASP, 2 runs (100 atoms): 2,010 to 3,789 s each on 16 vCPUs (Intel Xeon).", "r²SCAN+rVV10 force constants in VASP, 2 runs (100 atoms): 1,011 to 1,181 s each on 16 vCPUs (AMD EPYC).", "r²SCAN+rVV10 elastic constants in VASP, 6 runs (100 atoms): 781 to 1,259 s each on 16 vCPUs (AMD EPYC, Intel Xeon).", "HSE06 levels in VASP, 4 runs (100 atoms): 164 to 281 s each on 16 vCPUs (AMD EPYC, Intel Xeon).", "r²SCAN optical spectrum in VASP, 4 runs (100 atoms): 633 to 786 s each on 16 vCPUs (AMD EPYC, Intel Xeon).", "r²SCAN response to a field in VASP, with no result, 2 runs: 69 to 140 s each on 16 vCPUs (AMD EPYC, Intel Xeon)."]}